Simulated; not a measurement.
{"formula": "TcIr", "space_group": "P-6m2", "property": "Bader charges", "method": {"name": "r²SCAN, with Bader's analysis of the density", "program": "our DFT code", "known_error": "In our tests on over 100 crystals, our DFT code's and VASP's mean charges of an element differed by 0.01 e in the median, and by about 0.3 e at most, in perchlorates, where our DFT code's match a calculation with all the electrons."}, "notes": ["A Bader charge is not an oxidation state: in a salt it's usually smaller, and in an alloy it also counts how the atoms share the space.", "Our own script averages the atoms' charges, and gives any maximum of the density on a bond between two like atoms of a non-metal or metalloid to those atoms.", "Electrons between the atoms, as in an electride, count as an atom's unless the density has a maximum there.", "The values leave out spin–orbit coupling."], "values": {"mean_charges_e": {"Tc": 0.4, "Ir": -0.4}, "mean_basin_volumes_Å3": {"Tc": 13.0, "Ir": 15.2}}, "structure": {"cell": {"a": 2.734, "c": 4.354}, "sites": [["Tc", "1a", 0, 0, 0], ["Ir", "1d", "1/3", "2/3", 0.5]], "relaxed_in": "r²SCAN", "starting_structure": "a calculated one from the Materials Project"}, "ground_state": {"method": "r²SCAN", "program": "our DFT code", "energy_above_hull_meV_per_atom": 92, "magnetic_order": "none"}, "notes_on_the_results": {"notes": ["The remaining notes are on the crystal's structure and ground state.", "The crystal lies 92 meV per atom above another structure of this formula, one from OQMD in space group Pmma."]}, "run_times": {"this_property": ["Our DFT code, r²SCAN single point with Bader charges (2 atoms, 8,640 k-points): 14 s on 4 vCPUs (Intel Xeon)."]}}